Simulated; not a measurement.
{"formula": "LiCa3FeO6", "space_group": "R-3c", "property": "refractive index and optical absorption", "method": {"name": "r²SCAN+U by independent particles, moved to HSE06's gap, without excitons, local fields, phonons or spin–orbit coupling", "program": "dft", "known_error": "We have no test on magnets, and in our tests on 54 other crystals with direct gaps over 1.2 eV, it missed the refractive index measured below the gap by 3% on average."}, "notes": ["In a magnet one shift for all transitions is crude, and those within an ion's own shell, which colour many such crystals, are missing.", "The onsets share the error of HSE06's gap. In our tests on 44 magnetic insulators of 3d metals, HSE06 missed the measured gap, mostly an edge of absorption, by 0.7 eV on average, and was usually too wide.", "Coordinates of k are in the reciprocal axes of the conventional cell.", "The remaining notes are on the crystal's structure and ground state.", "In our tests on oxides, the gap in r²SCAN with a U missed measured ones by 0.5 eV on average, and was about as often too wide as too narrow.", "r²SCAN+U can choose the wrong magnetic order, or give one to a crystal that really has none."], "structure": {"cell": {"a": 9.033, "c": 10.538}, "sites": [["Li", "6a", 0, 0, 0.25], ["Ca", "18e", 0.3611, 0, 0.25], ["Fe", "6b", 0, 0, 0], ["O", "36f", 0.0256, 0.1785, 0.3964]], "relaxed_in": "r²SCAN+U (U = 2.5 eV on Fe)", "starting_structure": "a guess, made by putting other elements into another crystal's structure, and relaxing or resizing it with learned potentials"}, "values": {"refractive_index_at_long_wavelengths": 2.25, "electronic_permittivity": 5.06, "refractive_index_at_589_nm": 2.44, "birefringence_at_long_wavelengths": 0.001, "birefringence_at_589_nm": 0.007, "abbe_number": 6.9, "onset_of_direct_absorption_at_1_per_μm_eV": 2.93, "onset_above_band_gap_eV": 0.15, "onset_of_direct_absorption_at_10_per_μm_eV": 3.15, "direct_absorption_at_589_nm_per_μm": 0, "efficiency_of_an_ideal_solar_cell_0.5_μm_thick_by_direct_absorption_percent": 5.2}, "ground_state": {"method": "r²SCAN+U", "program": "dft", "energy_above_hull_meV_per_atom": 0, "magnetic_order": "antiferromagnetic"}, "notes_on_the_results": {"notes": ["Every transition is moved up by 1.10 eV, which makes the least direct gap 2.88 eV, as in HSE06. The band gap in HSE06 is 2.78 eV, and without phonons nothing is absorbed between the two.", "The transition across r²SCAN+U's least direct gap, at the zone-boundary point k = (0.5, 0.5, 0), is forbidden or nearly so: its Kane energy 2|p|²/m is under 0.01 eV. No transition at that point up to 3.0 eV higher has a mean Kane energy of 1 eV.", "The polarisations' onsets lie close together: their spread, from where one reaches 1 per μm to where all do, is 0.01 eV.", "Up to 10 eV, the mean ε₂, smoothed by 0.1 eV, has peaks of 8.7 at 3.6 eV, 4.6 at 5.6 eV and 3.5 at 7.6 eV.", "Sunlight (AM1.5G) offers 3.2 mA/cm² above the band gap of 2.78 eV, of which a film 500 nm thick on a mirror, with no reflection at its front, absorbs 2.3 by direct transitions. With only the radiative loss of a perfect absorber with that gap, a film's efficiency would be 5.2%."]}, "run_times": {"this_property": ["HSE06 single point (22 atoms, 32 k-points, spin-polarised): 24 s on 16 vCPUs (AMD EPYC).", "r²SCAN+U single point with independent-particle optics (22 atoms, 160 k-points, 183 bands, k·p interpolation between the k-points, spin-polarised): 30 s on 16 vCPUs (AMD EPYC).", "r²SCAN+U single point with independent-particle optics (22 atoms, 160 k-points, 1 k-point for the optics, 70 empty bands, spin-polarised): 35 s on 16 vCPUs (Intel Xeon).", "Together these used 24 vCPU-minutes."]}}